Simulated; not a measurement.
{"formula": "C22H18O8", "space_group": "P-1", "property": "refractive index and optical absorption", "method": {"name": "r²SCAN+rVV10 by independent particles, moved to HSE06's gap, without excitons, local fields, phonons or spin–orbit coupling", "program": "dft", "known_error": "In our tests on three crystals of molecules or rare-gas atoms the refractive index was 6 to 9% too high, partly because their relaxed cells are denser than the measured ones."}, "notes": ["Local fields, which are strong in a molecule or a molecular ion, would lower the index most along its bonds, and can halve the birefringence, though they hardly changed a carbonate's.", "The onsets rest on HSE06's gap, which is too narrow in such crystals, and leave out excitons, which lower a real edge and so take back much of that error, or reverse it. In our two tests, that gap lay 0.3 and 0.4 eV above the measured edge of absorption.", "Coordinates of k are in the reciprocal axes of the conventional cell.", "The remaining notes are on the crystal's structure and ground state.", "In a crystal of molecules, the gap in r²SCAN+rVV10 was typically 35 to 45% narrower than by G₀W₀ in our tests."], "structure": {"cell": {"a": 5.526, "b": 7.95, "c": 10.708, "alpha": 102.25, "beta": 104.45, "gamma": 96.95}, "sites": [["C", "2i", 0.0092, 0.147, 0.4499], ["C", "2i", 0.0589, 0.3305, 0.0923], ["C", "2i", 0.1051, 0.2106, 0.8752], ["C", "2i", 0.1103, 0.8612, 0.4508], ["C", "2i", 0.1185, 0.0092, 0.3995], ["C", "2i", 0.1322, 0.8991, 0.1594], ["C", "2i", 0.1788, 0.7766, 0.9423], ["C", "2i", 0.201, 0.3233, 1.0015], ["C", "2i", 0.2335, 0.7114, 0.4075], ["C", "2i", 0.2359, 0.0271, 0.2899], ["C", "2i", 0.2726, 0.8922, 0.067], ["H", "2i", 0.0155, 0.2622, 0.411], ["H", "2i", 0.1318, 0.4195, 0.1904], ["H", "2i", 0.2174, 0.2049, 0.805], ["H", "2i", 0.1864, 0.4908, 0.64], ["H", "2i", 0.2897, 0.7677, 0.8715], ["H", "2i", 0.3871, 0.4051, 0.0304], ["H", "2i", 0.449, 0.6158, 0.6781], ["H", "2i", 0.4563, 0.9773, 0.0962], ["H", "2i", 0.5112, 0.6424, 0.3433], ["O", "2i", 0.1535, 0.5624, 0.4121], ["O", "2i", 0.3643, 0.5108, 0.6934], ["O", "2i", 0.4057, 0.1524, 0.3095], ["O", "2i", 0.4311, 0.7521, 0.3663]], "relaxed_in": "r²SCAN+rVV10", "starting_structure": "a measured one from the Crystallography Open Database"}, "values": {"refractive_index_at_long_wavelengths": 1.82, "electronic_permittivity": 3.3, "refractive_index_at_589_nm": 1.88, "refractive_index_at_589_nm_by_polarisation": {"at 48° from b": 1.67, "at 46° from a": 1.96, "at 36° from c": 2.01}, "birefringence_at_long_wavelengths": 0.295, "birefringence_at_589_nm": 0.346, "abbe_number": 16, "onset_of_direct_absorption_at_1_per_μm_eV": 3.61, "onset_above_band_gap_eV": 0.03, "onset_of_direct_absorption_at_10_per_μm_eV": 3.95, "direct_absorption_at_589_nm_per_μm": 0, "efficiency_of_an_ideal_solar_cell_0.5_μm_thick_by_direct_absorption_percent": 0.8}, "ground_state": {"method": "r²SCAN+rVV10", "program": "dft", "energy_above_hull_meV_per_atom": 192, "magnetic_order": "none"}, "notes_on_the_results": {"notes": ["Every transition is moved up by 0.69 eV, which makes the least direct gap 3.57 eV, as in HSE06. That is also its band gap.", "The transition across r²SCAN+rVV10's least direct gap, at the zone-boundary point k = (0.5, 0, 0), is weak: its Kane energy 2|p|²/m is 0.25 eV, as a mean over polarisations. The first transition at that point whose mean Kane energy is 1 eV or more lies 1.32 eV higher.", "Some polarisation reaches 1 per μm at 3.57 eV, and at 3.85 eV all of them do, a spread of 0.28 eV. The first polarisation lies at 51° from b and the last at 44° from b, 86° apart.", "Up to 11 eV, the mean ε₂, smoothed by 0.1 eV, has peaks of 3.9 at 4.6 eV, 4.0 at 6.2 eV and 1.3 at 7.3 eV.", "The remaining notes are on the crystal's structure and ground state.", "Its volume ends 8% smaller than in the measured structure from which it began. The calculation leaves out thermal and zero-point expansion."]}, "run_times": {"this_property": ["HSE06 single point with band energies (48 atoms, 24 k-points, bands at 5 k-points): 14 s on 32 vCPUs (AMD EPYC).", "r²SCAN+rVV10 single point with independent-particle optics (48 atoms, 45 k-points, 188 bands, k·p interpolation between the k-points): 30 s on 16 vCPUs (AMD EPYC).", "r²SCAN+rVV10 single point with independent-particle optics (48 atoms, 45 k-points, 1 k-point for the optics, 66 empty bands): 21 s on 16 vCPUs (AMD EPYC).", "Together these used 21 vCPU-minutes."]}}